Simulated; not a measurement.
{"formula": "EuBi2", "space_group": "I4_1/amd", "property": "relaxed structure and formation energy", "method": {"name": "r²SCAN+rVV10", "program": "dft"}, "notes": ["A learned potential took the relaxation's first steps, and DFT finished it. No distortion of lower symmetry was looked for, except any that an order of spins or orbitals brings, so the crystal may be unstable against one.", "The values with spin–orbit coupling rest on a further run, with no atom moved and the spins started along c. All the others leave it out.", "The hull is built from a list of measured and predicted phases of these elements, in the same method. Most of those were relaxed by a learned potential and then loosely by DFT, which in a few left the potential's cell as it was.", "Without spin–orbit coupling, which lowers free atoms of Tl, Pb, Bi and Po, the cohesive energy is too high.", "The states at the Fermi level are averaged over about 0.1 eV.", "A label such as Bi1 counts that element's sites, in the structure's order.", "A real form can lie above another if it is made at high pressure or temperature. DFT can also misrank two forms, as r²SCAN puts rutile above anatase, and hcp Co above bcc.", "r²SCAN puts Eu's filled 4f levels too high, which narrows the gap of a compound of divalent Eu or closes it, and its volume can be 5% too small."], "caution": "Some of these results are doubtful; see the notes after them.", "values": {"formation_energy_eV_per_atom": -0.754, "energy_above_hull_meV_per_atom": 9, "cohesive_energy_eV_per_atom": 3.25, "band_gap_eV": 0.0, "states_at_fermi_level_per_eV_per_atom": 0.47, "unenhanced_sommerfeld_coefficient_mJ_per_K2_per_mol_of_atoms": 1.11, "density_g_per_cm3": 10.1, "volume_Å3_per_atom": 31.24, "magnetic_order": "antiferromagnetic", "kind_of_order_is_decided_in_this_method": true, "net_moment_μB_per_formula_unit": 0.0, "formation_energy_with_spin_orbit_eV_per_atom": -0.762, "band_gap_with_spin_orbit_eV": 0.0, "states_at_fermi_level_with_spin_orbit_per_eV_per_atom": 0.5, "dimensions_of_bonding": 3, "is_polar": false, "nearest_neighbours_Å": {"Bi–Bi": 3.19, "Eu–Bi": 3.38}, "neighbours": {"Eu": "10 Bi (6 at 3.38, 2 at 3.49 and 2 at 3.69 Å)", "Bi1": "4 Bi at 3.31 Å and 4 Eu (2 at 3.38 and 2 at 3.49 Å)", "Bi2": "2 Bi at 3.19 Å and 6 Eu (4 at 3.38 and 2 at 3.69 Å)"}, "lowest_mixture_of_other_formulas": [{"formula": "Eu2Bi3", "space_group": "Pnna", "share_of_atoms": 0.556, "formation_energy_eV_per_atom": -0.856, "structure_is_by_analogy": true}, {"formula": "EuBi3", "space_group": "Pm-3m", "share_of_atoms": 0.444, "formation_energy_eV_per_atom": -0.546, "structure_is_from": "the Materials Project"}], "energy_above_that_mixture_meV_per_atom": -36}, "structure": {"origin_choice": 2, "cell": {"a": 4.675, "c": 34.303}, "sites": [["Eu", "8e", 0, 0.25, 0.3016], ["Bi", "8e", 0, 0.25, 0.1229], ["Bi", "8e", 0, 0.25, 0.7817]], "relaxed_in": "r²SCAN+rVV10", "before_relaxation": {"source": "a calculated one from the Materials Project", "space_group": "I4_1/amd", "origin_choice": 2, "cell": {"a": 4.685, "c": 34.218}, "sites": [["Eu", "8e", 0, 0.25, 0.3015], ["Bi", "8e", 0, 0.25, 0.1231], ["Bi", "8e", 0, 0.25, 0.7818]]}}, "notes_on_the_results": {"notes": ["The formation energy is relative to distorted bcc Eu (antiferromagnetic in r²SCAN+rVV10) and rhombohedral Bi.", "The crystal lies 9 meV per atom above another structure of this formula, one from the Materials Project in space group Cmcm. That structure has a formation energy of −0.763 eV per atom and 31.2 Å³ per atom, and is listed with 6 atoms in its primitive cell. On its own mesh of k-points, that structure's gap is zero in r²SCAN+rVV10 (a full calculation may find another magnetic order, and a gap that differs by about 1 eV). The Materials Project or the COD lists a sample in that space group.", "The relaxed crystal is itself among the listed phases, one from the Materials Project, and the Materials Project or the COD lists a sample in its space group.", "r²SCAN+rVV10 can choose the wrong magnetic order in a metal."], "on_the_method": {"known_error": "On compounds with a large volume per atom in our tests, it missed measured formation enthalpies by 0.06 eV per atom and volumes by 1.7% on average. Its competing phases and elements may have used any of our builds. Put on one zero, their energies agreed within 0.13 meV per atom in nine of ten, but about one magnetic run in fifty ended in another state."}}, "run_times": {"relaxation_and_ground_state": ["r²SCAN+rVV10 single point (12 atoms, 25 k-points, spin-polarised): 18 s on 4 vCPUs (AMD EPYC).", "r²SCAN+rVV10 single point, 13 runs (spin-polarised): from 7 s (12 atoms, 144 k-points, light settings) to 35 s (24 atoms, 100 k-points, light settings) on 16 vCPUs (AMD EPYC), summing to 4.8 min.", "r²SCAN+rVV10 relaxation (12 atoms, 128 k-points, spin-polarised, 6 steps): 35 s on 16 vCPUs (AMD EPYC).", "r²SCAN+rVV10 single point with band energies (12 atoms, 256 k-points, bands at 91 k-points, spin-polarised): 33 s on 16 vCPUs (AMD EPYC).", "r²SCAN+rVV10 single point with density of states (12 atoms, 49 k-points, 392-point k-mesh for the density of states, spin-polarised): 24 s on 16 vCPUs (AMD EPYC).", "r²SCAN+rVV10+SOC single point with density of states (12 atoms, 49 k-points, 392-point k-mesh for the density of states): 61 s on 16 vCPUs (AMD EPYC).", "Together these used 2.0 vCPU-hours."]}}